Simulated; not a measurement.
{"formula": "Ba2Ir3PdSb4", "space_group": "P-4m2", "property": "surface energy and work function", "of": {"face": "(1 0 1)", "terminations": ["PdSb, with IrSb at 0.53 Å beneath it as cut", "2 Ba, with IrSb at 1.08 Å beneath it as cut"]}, "method": {"name": "r²SCAN on a slab", "program": "dft", "known_error": "In our r²SCAN tests, work functions were 0.2 eV too low on average and up to 0.7 (37 faces of 16 crystals), and five elements' mean surface energies within 21% of measurement; compounds' are untested."}, "notes": ["The surface stress is rough: in our test on one face of a metal, it went from 0.8 to 1.9 N/m with the mesh and the thickness.", "The cut breaks 14.7 Ba–Sb (3.53 to 3.59 Å), 11.0 Ba–Ir (3.52 to 3.84 Å), 5.5 Ba–Pd (3.52 Å), 5.5 Ir–Sb (2.67 to 2.71 Å) and 1.8 Pd–Sb (2.71 Å) bonds per nm², for the two new faces together.", "The slab's two sides differ, so its energy and stress are their means, and any pair of numbers is in the order of the terminations.", "The slab is bare and stoichiometric. A learned potential (PET-OMat) chose its cut and starting positions, from which r²SCAN relaxed it, with its middle held. A reconstruction may have been missed, and no other thickness was tried.", "The values leave out spin–orbit coupling."], "values": {"mean_surface_energy_J_per_m2": 0.87, "work_function_eV": [4.74, 1.68], "mean_tensile_surface_stress_averaged_over_directions_N_per_m": 1.1, "outer_atoms_move_out_from_slab_middle_A": [{"Pd": -0.55, "Sb": -0.02}, {"Ba": -0.16}]}, "structure": {"cell": {"a": 4.738, "c": 10.439}, "sites": [["Ba", "2g", 0, 0.5, 0.2494], ["Ir", "1a", 0, 0, 0], ["Ir", "2g", 0, 0.5, 0.6174], ["Pd", "1b", 0.5, 0.5, 0], ["Sb", "1c", 0.5, 0.5, 0.5], ["Sb", "1d", 0, 0, 0.5], ["Sb", "2g", 0, 0.5, 0.8734]], "relaxed_in": "r²SCAN", "starting_structure": "a calculated one from the Alexandria database", "slab": {"atoms": 30, "thickness_A": 12.9, "surface_cell": {"a": 4.74, "b": 11.46, "gamma": 90.0}}}, "ground_state": {"method": "r²SCAN", "program": "dft", "energy_above_hull_meV_per_atom": 27, "magnetic_order": "none"}, "notes_on_the_results": {"notes": ["Another cut of this face gives 0.83 J/m², as the mean of its two sides."]}, "run_times": {"this_property": ["The learned potential PET-OMat, first guess at the structure, which DFT may not use (10 atoms): 11 s on 4 vCPUs (AMD EPYC).", "The learned potential PET-OMat, screening and relaxations of candidate slabs, 3 runs (at most 112 atoms): from 73 s (1 face) to 4.5 min (13 faces) on 16 vCPUs, summing to 7.2 min.", "r²SCAN relaxation in a fixed cell, 5 runs (cell with vacuum): from 70 s (20 atoms, 64 k-points, 4 steps) to 6.0 min (60 atoms, 16 k-points, 6 steps) on 16 vCPUs (Intel Xeon), summing to 13 min.", "r²SCAN single point, 10 runs: from 22 s (10 atoms, 1,008 k-points) to 5.3 min (60 atoms, 30 k-points, cell with vacuum) on 16 vCPUs (Intel Xeon), summing to 19 min.", "Together these used 10 vCPU-hours.", "These runs were for 5 cuts of its faces together."]}}